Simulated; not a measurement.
{"formula": "C9H7Cl2NO", "space_group": "P-1", "property": "band gap", "method": {"name": "HSE06, without phonons or spin–orbit coupling, but for the values that name the coupling", "program": "dft", "known_error": ""}, "notes": ["Coordinates of k are in the reciprocal axes of the conventional cell."], "structure": {"cell": {"a": 7.33, "b": 7.636, "c": 8.085, "alpha": 72.21, "beta": 80.09, "gamma": 83.79}, "sites": [["C", "2i", 0.0608, 0.235, 0.4958], ["C", "2i", 0.0892, 0.5232, 0.7178], ["C", "2i", 0.0797, 0.5105, 0.1786], ["C", "2i", 0.1051, 0.6643, 0.5557], ["C", "2i", 0.1074, 0.9443, 0.2418], ["C", "2i", 0.235, 0.2685, 0.3878], ["C", "2i", 0.2412, 0.4066, 0.2301], ["C", "2i", 0.2726, 0.7145, 0.4437], ["C", "2i", 0.2747, 0.8541, 0.2884], ["H", "2i", 0.0926, 0.6198, 0.0554], ["H", "2i", 0.0972, 0.0532, 0.1205], ["H", "2i", 0.1723, 0.0271, 0.6953], ["H", "2i", 0.3725, 0.4356, 0.145], ["H", "2i", 0.4012, 0.6431, 0.4822], ["H", "2i", 0.4024, 0.8966, 0.2022], ["H", "2i", 0.4841, 0.1626, 0.3486], ["O", "2i", 0.38, 0.1614, 0.4475], ["N", "2i", 0.0509, 0.0999, 0.652], ["Cl", "2i", 0.2841, 0.3893, 0.7858], ["Cl", "2i", 0.3333, 0.8462, 0.8587]], "relaxed_in": "r²SCAN+rVV10", "starting_structure": "a measured one from the Crystallography Open Database"}, "values": {"band_gap_eV": 2.7, "gap_type": "indirect", "valence_top_at": "zone-boundary point k = (0.5, 0, 0.5)", "conduction_bottom_at": "zone-boundary point k = (0.5, 0, 0)", "least_direct_gap_eV": 2.78, "least_direct_gap_at": "zone-boundary point k = (0.5, 0, 0.5)", "band_gap_with_spin_orbit_eV": 2.7}, "ground_state": {"method": "r²SCAN+rVV10", "program": "dft", "energy_above_hull_meV_per_atom": 233, "band_gap_eV": 1.98, "magnetic_order": "none"}, "notes_on_the_results": {"notes": ["Spin–orbit coupling doesn't change the gap in r²SCAN on this structure, and so is taken not to change HSE06's."]}, "run_times": {"this_property": ["HSE06 single point with band energies (40 atoms, 24 k-points, bands at 4 k-points): 19 s on 32 vCPUs (AMD EPYC).", "r²SCAN single point, 2 runs (40 atoms): 5 s (24 k-points) and 14 s (100 k-points) on 16 vCPUs (AMD EPYC).", "r²SCAN single point with band energies, 2 runs (40 atoms, 24 k-points): 15 s (bands at 67 k-points) and 18 s (bands at 106 k-points) on 16 vCPUs (AMD EPYC).", "r²SCAN+SOC single point with band energies (40 atoms, 24 k-points, with a search for the band edges over many further k-points): 17 s on 16 vCPUs (AMD EPYC).", "Together these used 29 vCPU-minutes.", "Of these, the runs added for a study of the band edges with spin–orbit coupling (methods run: r²SCAN, r²SCAN+SOC) used 18 vCPU-minutes.", "A calculation may also rest on runs that weren't added for it."]}}